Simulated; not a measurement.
{"formula": "NaB3H8", "space_group": "Pmn2_1", "property": "refractive index and optical absorption", "method": {"name": "r²SCAN+rVV10 by independent particles, moved to HSE06's gap, without excitons, local fields, phonons or spin–orbit coupling", "program": "dft", "known_error": "In our tests on 54 crystals with direct gaps over 1.2 eV, it missed the refractive index measured below the gap by 3% on average, while Abbe numbers were about a quarter too high, and absorption near the edge was often only half the measured."}, "notes": ["The onsets share the error of HSE06's gap. In our tests on 19 crystals other than halides to which it gave over 6 eV, HSE06 missed the measured gap, mostly an edge of absorption, by 0.65 eV on average, and was usually too narrow.", "The remaining notes are on the crystal's structure and ground state.", "The gap in r²SCAN+rVV10 is typically 20 to 30% too narrow, by our tests."], "caution": "The crystal's structure or ground state is in some doubt; see the notes after the results.", "structure": {"cell": {"a": 7.587, "b": 5.768, "c": 4.394}, "sites": [["Na", "2a", 0, 0.0698, 0], ["B", "2a", 0, 0.496, 0.3828], ["B", "4b", 0.117, 0.7478, 0.5036], ["H", "2a", 0, 0.3206, 0.5338], ["H", "2a", 0, 0.4669, 0.1116], ["H", "4b", 0.1747, 0.7689, 0.7575], ["H", "4b", 0.1806, 0.5525, 0.4315], ["H", "4b", 0.1845, 0.8719, 0.3156]], "relaxed_in": "r²SCAN+rVV10", "starting_structure": "a measured one from the Crystallography Open Database"}, "values": {"refractive_index_at_long_wavelengths": 1.67, "electronic_permittivity": 2.78, "refractive_index_at_589_nm": 1.69, "refractive_index_at_589_nm_by_polarisation": {"along a": 1.72, "along b": 1.71, "along c": 1.64}, "birefringence_at_long_wavelengths": 0.074, "birefringence_at_589_nm": 0.08, "abbe_number": 47, "onset_of_direct_absorption_at_1_per_μm_eV": 7.18, "onset_above_band_gap_eV": 0.24, "onset_of_direct_absorption_at_10_per_μm_eV": 7.6, "direct_absorption_at_589_nm_per_μm": 0, "efficiency_of_an_ideal_solar_cell_0.5_μm_thick_by_direct_absorption_percent": 0.0}, "ground_state": {"method": "r²SCAN+rVV10", "program": "dft", "energy_above_hull_meV_per_atom": 56, "magnetic_order": "none"}, "notes_on_the_results": {"notes": ["Every transition is moved up by 0.92 eV, which makes the least direct gap 7.05 eV, as in HSE06. The band gap in HSE06 is 6.94 eV, and without phonons nothing is absorbed between the two.", "The transition across r²SCAN+rVV10's least direct gap, at Γ, is weak: its Kane energy 2|p|²/m is 0.04 eV, as a mean over polarisations (0.13 along a, 0.00 along b and 0.00 along c). The first transition at that point whose mean Kane energy is 1 eV or more lies 1.36 eV higher.", "Some polarisation reaches 1 per μm at 7.17 eV, and at 7.32 eV all of them do, a spread of 0.15 eV. By axis, it is first reached at 7.32 eV along a, 7.17 eV along b and 7.19 eV along c.", "Up to 14 eV, the mean ε₂, smoothed, has peaks of 5.3 at 9.3 eV and 6.0 at 10.1 eV.", "The remaining notes are on the crystal's structure and ground state.", "Its volume ends 8% smaller than in the measured structure from which it began, which is beyond the usual error."]}, "run_times": {"this_property": ["HSE06 single point with band energies (24 atoms, 32 k-points, bands at 2 k-points): 18 s on 16 vCPUs (AMD EPYC).", "r²SCAN+rVV10 single point with independent-particle optics, 2 runs (24 atoms, 90 k-points): 24 s (1 k-point for the optics, 39 empty bands) and 2.3 min (55 empty bands) on 4 vCPUs (AMD EPYC).", "Together these used 16 vCPU-minutes."]}}